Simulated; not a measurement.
{"step": "CHNH* → HCN* + H*", "face": "θ-CuAl₂(001)", "about": "Part of a network of reactions for the thermal atomic layer deposition of CuAl2 on itself. The slab was cut from the crystal at rev-vdW-DF2's lattice (a = 6.044, c = 4.870 Å), and is 7.1 Å thick, with its lowest 55% of atoms held and Al outermost. In rev-vdW-DF2 it had the lowest surface energy of 29 endings of 9 low-index faces that aren't polar, each in its smallest cell, at chemical potentials midway between those of the film's equilibria with its two neighbouring solids. In rev-vdW-DF2's tests of this slab with Cl, CO and an adatom, a finer k-mesh than the energies' moved an energy of adsorption by up to 0.07 eV (5.8%), a wider cell (where the site was the same) by 0.02 eV (1.8%), and more held layers by 0.10 eV (8.0%), where the percentages are of those energies' mean size. The film is taken to be this form of the crystal, though it may grow in another, or be amorphous.", "method": "Plane-wave PAW DFT in our DFT code. rev-vdW-DF2 made the structures and vibrations, from starts that learned potentials proposed, and r²SCAN+rVV10, optB88-vdW and RPBE are single points on those structures. optB88-vdW is close kin to rev-vdW-DF2, so their agreement shows little, and RPBE has no dispersion, so it binds large fragments too weakly. A star marks what is adsorbed. Each fragment is alone in its cell on a clean face, where a film that grows is crowded and rough. Energies are electronic, with no zero-point energy unless they say so. The slab is Al64Cu24, with its lowest 48 atoms held, in a cell of 1.46 nm² by 22.5 Å, with a dipole correction. Its k-mesh is 3×3 for structures and 3×3 for energies, which are extrapolated from a Gaussian smearing of 0.2 eV. Each energy had a search for lower electronic states. rev-vdW-DF2's also tested for a magnet, and the other methods have spin only where it found one. Wavenumbers are with the slab held still, so by the reduced mass the stretch of a bond to one of its atoms is too low, by up to about half where that atom is much the lighter. Reactants and products are each at their lowest found, and apart, from runs that aren't among those timed here. Atoms count as bonded within 1.22 times the sum of their covalent radii plus 0.1 Å, and hollows of different stacking aren't told apart.", "search": "The learned potential PET-MAD began 18 scans and 40 guesses with the bonds half made, and refined the lowest, which it also tried at 24 other places. Another learned potential climbed from 32 copies of the lowest tops. DFT tried 3 of the lowest paths, and a lower one may exist. Moves between sites and conformers are taken to be faster than the step. One calculator jumped between all these structures, which is the likely cause of any warning on its trajectory's energy.", "known_errors": ["Against 15 barriers of small molecules on Ru, Rh, Ir and NiAl, derived from measurements (three are those of functionals that match molecular beams, one of them RPBE), the mean absolute error was 0.41 eV (46% of the mean size) in rev-vdW-DF2, 0.50 (55%) in r²SCAN+rVV10, 0.35 (39%) in optB88-vdW and 0.16 (18%) in RPBE. On average rev-vdW-DF2 put the 7 from the gas 0.56 eV (77%) too low, the 5 splittings on the surface 0.29 eV (31%) too low and the 3 recombinations 0.28 eV (22%) too high. In rev-vdW-DF2, 29 differences between them of over 0.2 eV (0.87 on average) were 58% off, and 86% had the right sign. So rev-vdW-DF2 missed our pass mark (0.2 eV and 25%, with differences under 50% off and 85% right in sign). RPBE met it. Trends between faces are barely tested. No measured case had a halogen, a precursor or a large ligand, or was on Mo or a silicide.", "A random 162 steps were searched again on PET-MAD alone, about three times as hard and from another seed. In rev-vdW-DF2 its top was over 0.1 eV lower (about 14% of a typical barrier) in 24, and that much higher in 11. Only 10 of the lower ones were converged saddles that lead to the products, and those were at most 0.5 eV lower.", "As a test of the program alone, VASP made r²SCAN+rVV10 single points on the same structures for 1099 steps of smaller fragments without spin. Its barriers differed from our DFT code's by a mean 0.004 eV (0.6% of their mean size), and by at most 0.03."], "outcome": "The top is a saddle that was converged on DFT's forces, with a negative curvature along its mode. DFT relaxations from its two sides gave the structures before and after it. Those could stop at 0.05 eV/Å, so either may be a shelf and no true minimum.", "top_above_the_reactants_eV": {"rev-vdW-DF2": 1.65, "r²SCAN+rVV10": 1.85, "optB88-vdW": 1.58, "RPBE": 1.66, "range": "0.27 eV, 16% of their mean size (0.27 eV without RPBE)"}, "reaction_energy_eV": {"rev-vdW-DF2": 0.57, "r²SCAN+rVV10": 0.79, "optB88-vdW": 0.4, "RPBE": 0.63, "range": "0.39 eV, 65% of their mean size (0.39 eV without RPBE)", "signs": "agree"}, "rates": {"about": "By transition-state theory, at kT/h over the highest in free energy of the top and the two sides, with no tunnelling, diffusion or count of equivalent paths. Where two fragments meet, a constant is per site, and is to be multiplied by both coverages. The adsorbate's atoms vibrate harmonically on a rigid slab, with imaginary modes and those under 50 cm⁻¹ raised to that, which understates the entropy of what is loosely bound.", "°C": [200, 300, 400], "forward": {"rev-vdW-DF2_zero_point_change_to_the_top_eV": -0.2, "rev-vdW-DF2_prefactor_over_the_top_at_300_°C_per_s": "7.6e+12", "log10_rate_constant_per_s": {"rev-vdW-DF2": [-2.6, 0.1, 2.1], "r²SCAN+rVV10": [-4.8, -1.7, 0.6], "optB88-vdW": [-2.0, 0.7, 2.5], "RPBE": [-2.8, 0.0, 2.0], "range": [2.8, 2.4, 1.9], "range_without_RPBE": [2.8, 2.4, 1.9]}}, "backward": {"rev-vdW-DF2_zero_point_change_to_the_top_eV": -0.05, "rev-vdW-DF2_prefactor_over_the_top_at_300_°C_per_s": "1.1e+13", "log10_rate_constant_per_s": {"rev-vdW-DF2": [2.1, 4.1, 5.4], "r²SCAN+rVV10": [2.3, 4.2, 5.6], "optB88-vdW": [0.9, 3.1, 4.6], "RPBE": [2.5, 4.4, 5.7], "range": [1.6, 1.3, 1.1], "range_without_RPBE": [1.4, 1.1, 1.0]}}}, "in_rev-vdW-DF2": {"apart": {"CHNH*": "C to 2 Al; N to 1 Al", "HCN*": "C to 2 Al; N to 2 Al", "H*": "H to 1 Al"}, "along_the_path": {"before": {"eV_against_the_top_on_the_structures_mesh": -1.39, "parting_N3–H4_Å": 1.02, "bonded": "C to 2 Al; N to 1 Al"}, "top": {"eV_against_the_top_on_the_structures_mesh": 0.0, "parting_N3–H4_Å": 1.67, "bonded": "C to 2 Al; N to 1 Al; H to 1 Al"}, "after": {"eV_against_the_top_on_the_structures_mesh": -0.7, "parting_N3–H4_Å": 3.1, "bonded": "C to 2 Al; N to 2 Al; H to 1 Al"}}, "at_the_top": {"bonds_to_the_slab_Å": {"C1–Al(s)": [2.1, 2.12], "N3–Al(s)": [1.84], "H4–Al(s)": [1.73]}, "own_bonds_Å": {"C1–H2": 1.11, "C1–N3": 1.35}, "bader_charge_e": -2.32, "bader_charges_e": {"C1": -0.55, "H2": 0.01, "N3": -1.32, "H4": -0.46}, "work_function_eV": {"clean": 4.06, "with_it": 4.26}, "largest_move_of_a_slab_atom_Å": 0.58, "wavenumbers_cm-1": "834i 219 246 334 406 453 701 748 1058 1177 1239 2823", "structure_Å": "C1 0.00 0.00 1.65; H2 0.21 -0.48 2.63; N3 -0.19 1.33 1.65; H4 1.24 2.20 1.60; Al(s) 1.47 -0.44 0.22; Al(s) -1.38 -0.96 0.35; Al(s) -0.93 2.23 0.21; Al(s) 2.21 2.84 0.33"}}, "doubts": ["Some of these results are doubtful; see the notes after them."], "notes_on_the_results": {"doubts": ["HCN* moves distant atoms of the slab by up to 0.57 Å, so its energy may include a change of the face itself."]}, "run_times": ["a search for a fragment's poses with the learned potential PET-MAD (92 atoms): 197 s on 16 vCPUs (AMD EPYC).", "a search for a step's saddles with the learned potential PET-MAD (92 atoms): 1,098 s on 16 vCPUs (AMD EPYC).", "rev-vdW-DF2 search for a saddle and its ends in our DFT code, with the learned potential PET-MAD choosing the steps (92 atoms): 1,518 s on 16 vCPUs (AMD EPYC).", "rev-vdW-DF2 relaxation of a slab in our DFT code (88 atoms): 45 s on 16 vCPUs (AMD EPYC).", "rev-vdW-DF2 single point on a slab in our DFT code, with a search for lower electronic states, 3 runs (88 to 92 atoms): 23 to 362 s each on 16 vCPUs (AMD EPYC).", "r²SCAN+rVV10 single point on a slab in our DFT code, with a search for lower electronic states, 2 runs (88 to 92 atoms): 96 to 187 s each on 16 vCPUs (AMD EPYC).", "optB88-vdW single point on a slab in our DFT code, with a search for lower electronic states, 2 runs (88 to 92 atoms): 29 to 70 s each on 16 vCPUs (AMD EPYC).", "RPBE single point on a slab in our DFT code, with a search for lower electronic states, 2 runs (88 to 92 atoms): 28 to 60 s each on 16 vCPUs (AMD EPYC).", "searches for saddles and their ends with a learned potential, and not DFT (92 atoms): 19 s on one shared H100.", "rev-vdW-DF2 force constants of an adsorbate by finite differences in our DFT code (92 atoms): 743 s on 16 vCPUs (AMD EPYC)."]}